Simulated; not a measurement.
{"series": "A free film of a compound in the phase tetragonal (P4₂/nmc) with (101) faces, 6 layers of cations thick, in a 1×2 cell, at its crystal's own lattice, bare, doped with 1 × (1 Si for the host's cation) in the cell", "what_changes": "the compound", "about": "These values are gathered from the members' own records, and the series may have further members that aren't given here. A pair of members is compared in the methods that have both. The methods disagree on it if two put it in opposite orders, each by more than any stated margin, and it's otherwise too close to tell if one is within that margin. Signs are counted likewise. A percentage is null where the mean size is within the margin. Agreement between methods doesn't show that they're right.", "quantities": [{"quantity": "the segregation energy from the middle to the top layer, in eV for each atom of the first-named dopant", "methods_and_checks": ["Single points, in VASP unless another code is named, on r²SCAN+rVV10 structures that the learned potential PET-MAD searched, at 0 K with static nuclei. One-shot HSE06 is HSE06's energy and levels on r²SCAN+rVV10's orbitals, without self-consistency. Each member is in the lowest form that was found to keep its phase and its dopants' depth, and their sites in those needn't be alike. r²SCAN+rVV10's segregation energies, against 4 estimated from annealed surfaces (Y in ZrO2 and Al2O3, Ca in MgO and Mg in Al2O3): 143% off on average (our mark is 50%), and 3 are too large in size; 4 of 4 have the right sign. This missed our marks. Their trends across dopants, and the solution energies, are unchecked. A search with twice the effort, from another seed, found a lower form, by over 0.05 eV a cell, in 3 of 35 of the dopants' depths that keep their phase. The largest gain was 1.05 eV a cell, or 70% of their mean solution energy."], "members": [{"member": "HfO2", "note": "Its record lists doubts.", "r²SCAN+rVV10": -0.263, "r²SCAN": -0.403, "PBEsol": -0.208, "LDA": 0.072, "one-shot HSE06": -0.466}, {"member": "ZrO2", "r²SCAN+rVV10": -0.255, "r²SCAN": -0.279, "PBEsol": -0.187, "LDA": -0.104, "one-shot HSE06": -0.304}, {"member": "Hf0.5Zr0.5O2", "r²SCAN+rVV10": -0.24, "r²SCAN": -0.289, "PBEsol": -0.145, "LDA": 0.044, "one-shot HSE06": -0.285}], "agreement": {"margin": 0.03, "all methods": {"on_each_member's_sign": {"agree": 1, "disagree": 2}, "on_each_pair's_order": {"agree": 0, "disagree": 1, "too_close_to_tell": 2}}, "r²SCAN against r²SCAN+rVV10": {"on_each_member's_sign": {"agree": 3, "disagree": 0}, "on_each_pair's_order": {"agree": 0, "disagree": 0, "too_close_to_tell": 3}, "mean_difference": -0.071, "mean_absolute_difference_as_percent_of_the_mean_size": 28.1, "mean_absolute_difference_in_changes_between_members_as_percent_of_their_mean_size": null}, "PBEsol against r²SCAN+rVV10": {"on_each_member's_sign": {"agree": 3, "disagree": 0}, "on_each_pair's_order": {"agree": 0, "disagree": 0, "too_close_to_tell": 3}, "mean_difference": 0.0727, "mean_absolute_difference_as_percent_of_the_mean_size": 28.8, "mean_absolute_difference_in_changes_between_members_as_percent_of_their_mean_size": null}, "LDA against r²SCAN+rVV10": {"on_each_member's_sign": {"agree": 1, "disagree": 2}, "on_each_pair's_order": {"agree": 0, "disagree": 0, "too_close_to_tell": 3}, "mean_difference": 0.257, "mean_absolute_difference_as_percent_of_the_mean_size": 101.6, "mean_absolute_difference_in_changes_between_members_as_percent_of_their_mean_size": null}, "one-shot HSE06 against r²SCAN+rVV10": {"on_each_member's_sign": {"agree": 3, "disagree": 0}, "on_each_pair's_order": {"agree": 0, "disagree": 0, "too_close_to_tell": 3}, "mean_difference": -0.099, "mean_absolute_difference_as_percent_of_the_mean_size": 39.2, "mean_absolute_difference_in_changes_between_members_as_percent_of_their_mean_size": null}}}, {"quantity": "the segregation energy from the middle to the second layer, in eV for each atom of the first-named dopant", "methods_and_checks": ["Single points, in VASP unless another code is named, on r²SCAN+rVV10 structures that the learned potential PET-MAD searched, at 0 K with static nuclei. One-shot HSE06 is HSE06's energy and levels on r²SCAN+rVV10's orbitals, without self-consistency. Each member is in the lowest form that was found to keep its phase and its dopants' depth, and their sites in those needn't be alike. r²SCAN+rVV10's segregation energies, against 4 estimated from annealed surfaces (Y in ZrO2 and Al2O3, Ca in MgO and Mg in Al2O3): 143% off on average (our mark is 50%), and 3 are too large in size; 4 of 4 have the right sign. This missed our marks. Their trends across dopants, and the solution energies, are unchecked. A search with twice the effort, from another seed, found a lower form, by over 0.05 eV a cell, in 3 of 35 of the dopants' depths that keep their phase. The largest gain was 1.05 eV a cell, or 70% of their mean solution energy."], "members": [{"member": "HfO2", "note": "Its record lists doubts.", "r²SCAN+rVV10": -0.242, "r²SCAN": -0.258, "PBEsol": -0.227, "LDA": -0.259, "one-shot HSE06": -0.312}, {"member": "ZrO2", "r²SCAN+rVV10": -0.226, "r²SCAN": -0.271, "PBEsol": -0.231, "LDA": -0.14, "one-shot HSE06": -0.333}, {"member": "Hf0.5Zr0.5O2", "r²SCAN+rVV10": -0.139, "r²SCAN": -0.17, "PBEsol": -0.102, "LDA": 0.019, "one-shot HSE06": -0.154}], "agreement": {"margin": 0.03, "all methods": {"on_each_member's_sign": {"agree": 2, "disagree": 0, "too_close_to_tell": 1}, "on_each_pair's_order": {"agree": 2, "disagree": 0, "too_close_to_tell": 1}}, "r²SCAN against r²SCAN+rVV10": {"on_each_member's_sign": {"agree": 3, "disagree": 0}, "on_each_pair's_order": {"agree": 2, "disagree": 0, "too_close_to_tell": 1}, "mean_difference": -0.0307, "mean_absolute_difference_as_percent_of_the_mean_size": 15.2, "mean_absolute_difference_in_changes_between_members_as_percent_of_their_mean_size": 28.2}, "PBEsol against r²SCAN+rVV10": {"on_each_member's_sign": {"agree": 3, "disagree": 0}, "on_each_pair's_order": {"agree": 2, "disagree": 0, "too_close_to_tell": 1}, "mean_difference": 0.0157, "mean_absolute_difference_as_percent_of_the_mean_size": 9.4, "mean_absolute_difference_in_changes_between_members_as_percent_of_their_mean_size": 40.8}, "LDA against r²SCAN+rVV10": {"on_each_member's_sign": {"agree": 2, "disagree": 0, "too_close_to_tell": 1}, "on_each_pair's_order": {"agree": 2, "disagree": 0, "too_close_to_tell": 1}, "mean_difference": 0.0757, "mean_absolute_difference_as_percent_of_the_mean_size": 43.0, "mean_absolute_difference_in_changes_between_members_as_percent_of_their_mean_size": 169.9}, "one-shot HSE06 against r²SCAN+rVV10": {"on_each_member's_sign": {"agree": 3, "disagree": 0}, "on_each_pair's_order": {"agree": 2, "disagree": 0, "too_close_to_tell": 1}, "mean_difference": -0.064, "mean_absolute_difference_as_percent_of_the_mean_size": 31.6, "mean_absolute_difference_in_changes_between_members_as_percent_of_their_mean_size": 89.3}}}, {"quantity": "the segregation energy from the second to the top layer, in eV for each atom of the first-named dopant", "methods_and_checks": ["Single points, in VASP unless another code is named, on r²SCAN+rVV10 structures that the learned potential PET-MAD searched, at 0 K with static nuclei. One-shot HSE06 is HSE06's energy and levels on r²SCAN+rVV10's orbitals, without self-consistency. Each member is in the lowest form that was found to keep its phase and its dopants' depth, and their sites in those needn't be alike. r²SCAN+rVV10's segregation energies, against 4 estimated from annealed surfaces (Y in ZrO2 and Al2O3, Ca in MgO and Mg in Al2O3): 143% off on average (our mark is 50%), and 3 are too large in size; 4 of 4 have the right sign. This missed our marks. Their trends across dopants, and the solution energies, are unchecked. A search with twice the effort, from another seed, found a lower form, by over 0.05 eV a cell, in 3 of 35 of the dopants' depths that keep their phase. The largest gain was 1.05 eV a cell, or 70% of their mean solution energy."], "members": [{"member": "HfO2", "note": "Its record lists doubts.", "r²SCAN+rVV10": -0.021, "r²SCAN": -0.145, "PBEsol": 0.019, "LDA": 0.332, "one-shot HSE06": -0.154}, {"member": "ZrO2", "r²SCAN+rVV10": -0.029, "r²SCAN": -0.008, "PBEsol": 0.044, "LDA": 0.036, "one-shot HSE06": 0.029}, {"member": "Hf0.5Zr0.5O2", "r²SCAN+rVV10": -0.1, "r²SCAN": -0.119, "PBEsol": -0.043, "LDA": 0.026, "one-shot HSE06": -0.131}], "agreement": {"margin": 0.03, "all methods": {"on_each_member's_sign": {"agree": 0, "disagree": 1, "too_close_to_tell": 2}, "on_each_pair's_order": {"agree": 0, "disagree": 1, "too_close_to_tell": 2}}, "r²SCAN against r²SCAN+rVV10": {"on_each_member's_sign": {"agree": 1, "disagree": 0, "too_close_to_tell": 2}, "on_each_pair's_order": {"agree": 1, "disagree": 0, "too_close_to_tell": 2}, "mean_difference": -0.0407, "mean_absolute_difference_as_percent_of_the_mean_size": 109.3, "mean_absolute_difference_in_changes_between_members_as_percent_of_their_mean_size": 183.5}, "PBEsol against r²SCAN+rVV10": {"on_each_member's_sign": {"agree": 1, "disagree": 0, "too_close_to_tell": 2}, "on_each_pair's_order": {"agree": 2, "disagree": 0, "too_close_to_tell": 1}, "mean_difference": 0.0567, "mean_absolute_difference_as_percent_of_the_mean_size": 113.3, "mean_absolute_difference_in_changes_between_members_as_percent_of_their_mean_size": 41.8}, "LDA against r²SCAN+rVV10": {"on_each_member's_sign": {"agree": 0, "disagree": 0, "too_close_to_tell": 3}, "on_each_pair's_order": {"agree": 1, "disagree": 0, "too_close_to_tell": 2}, "mean_difference": 0.181, "mean_absolute_difference_as_percent_of_the_mean_size": 362.7, "mean_absolute_difference_in_changes_between_members_as_percent_of_their_mean_size": 364.6}, "one-shot HSE06 against r²SCAN+rVV10": {"on_each_member's_sign": {"agree": 1, "disagree": 0, "too_close_to_tell": 2}, "on_each_pair's_order": {"agree": 1, "disagree": 0, "too_close_to_tell": 2}, "mean_difference": -0.0353, "mean_absolute_difference_as_percent_of_the_mean_size": 148.0, "mean_absolute_difference_in_changes_between_members_as_percent_of_their_mean_size": 241.8}}}, {"quantity": "the solution energy in the middle, against the dopants' and the host's own compounds, in eV for each atom of the first-named dopant", "methods_and_checks": ["Single points, in VASP unless another code is named, on r²SCAN+rVV10 structures that the learned potential PET-MAD searched, at 0 K with static nuclei. One-shot HSE06 is HSE06's energy and levels on r²SCAN+rVV10's orbitals, without self-consistency. Each member is in the lowest form that was found to keep its phase and its dopants' depth, and their sites in those needn't be alike. r²SCAN+rVV10's segregation energies, against 4 estimated from annealed surfaces (Y in ZrO2 and Al2O3, Ca in MgO and Mg in Al2O3): 143% off on average (our mark is 50%), and 3 are too large in size; 4 of 4 have the right sign. This missed our marks. Their trends across dopants, and the solution energies, are unchecked. A search with twice the effort, from another seed, found a lower form, by over 0.05 eV a cell, in 3 of 35 of the dopants' depths that keep their phase. The largest gain was 1.05 eV a cell, or 70% of their mean solution energy."], "members": [{"member": "HfO2", "note": "Its record lists doubts.", "r²SCAN+rVV10": 0.774, "r²SCAN": 0.79, "PBEsol": 0.729, "LDA": 0.848, "one-shot HSE06": 0.91}, {"member": "ZrO2", "r²SCAN+rVV10": 0.836, "r²SCAN": 0.918, "PBEsol": 0.788, "LDA": 0.734, "one-shot HSE06": 1.053}, {"member": "Hf0.5Zr0.5O2", "r²SCAN+rVV10": 0.68, "r²SCAN": 0.775, "PBEsol": 0.655, "LDA": 0.564, "one-shot HSE06": 0.93}], "agreement": {"margin": 0.03, "all methods": {"on_each_member's_sign": {"agree": 3, "disagree": 0}, "on_each_pair's_order": {"agree": 1, "disagree": 1, "too_close_to_tell": 1}}, "r²SCAN against r²SCAN+rVV10": {"on_each_member's_sign": {"agree": 3, "disagree": 0}, "on_each_pair's_order": {"agree": 2, "disagree": 0, "too_close_to_tell": 1}, "mean_difference": 0.0643, "mean_absolute_difference_as_percent_of_the_mean_size": 8.4, "mean_absolute_difference_in_changes_between_members_as_percent_of_their_mean_size": 50.6}, "PBEsol against r²SCAN+rVV10": {"on_each_member's_sign": {"agree": 3, "disagree": 0}, "on_each_pair's_order": {"agree": 3, "disagree": 0}, "mean_difference": -0.0393, "mean_absolute_difference_as_percent_of_the_mean_size": 5.2, "mean_absolute_difference_in_changes_between_members_as_percent_of_their_mean_size": 14.7}, "LDA against r²SCAN+rVV10": {"on_each_member's_sign": {"agree": 3, "disagree": 0}, "on_each_pair's_order": {"agree": 2, "disagree": 1}, "mean_difference": -0.048, "mean_absolute_difference_as_percent_of_the_mean_size": 12.8, "mean_absolute_difference_in_changes_between_members_as_percent_of_their_mean_size": 121.8}, "one-shot HSE06 against r²SCAN+rVV10": {"on_each_member's_sign": {"agree": 3, "disagree": 0}, "on_each_pair's_order": {"agree": 2, "disagree": 0, "too_close_to_tell": 1}, "mean_difference": 0.201, "mean_absolute_difference_as_percent_of_the_mean_size": 26.3, "mean_absolute_difference_in_changes_between_members_as_percent_of_their_mean_size": 73.1}}}, {"quantity": "the solution energy in the top layer, against the dopants' and the host's own compounds, in eV for each atom of the first-named dopant", "methods_and_checks": ["Single points, in VASP unless another code is named, on r²SCAN+rVV10 structures that the learned potential PET-MAD searched, at 0 K with static nuclei. One-shot HSE06 is HSE06's energy and levels on r²SCAN+rVV10's orbitals, without self-consistency. Each member is in the lowest form that was found to keep its phase and its dopants' depth, and their sites in those needn't be alike. r²SCAN+rVV10's segregation energies, against 4 estimated from annealed surfaces (Y in ZrO2 and Al2O3, Ca in MgO and Mg in Al2O3): 143% off on average (our mark is 50%), and 3 are too large in size; 4 of 4 have the right sign. This missed our marks. Their trends across dopants, and the solution energies, are unchecked. A search with twice the effort, from another seed, found a lower form, by over 0.05 eV a cell, in 3 of 35 of the dopants' depths that keep their phase. The largest gain was 1.05 eV a cell, or 70% of their mean solution energy."], "members": [{"member": "HfO2", "note": "Its record lists doubts.", "r²SCAN+rVV10": 0.512, "r²SCAN": 0.387, "PBEsol": 0.521, "LDA": 0.92, "one-shot HSE06": 0.444}, {"member": "ZrO2", "r²SCAN+rVV10": 0.582, "r²SCAN": 0.639, "PBEsol": 0.601, "LDA": 0.63, "one-shot HSE06": 0.749}, {"member": "Hf0.5Zr0.5O2", "r²SCAN+rVV10": 0.441, "r²SCAN": 0.486, "PBEsol": 0.51, "LDA": 0.609, "one-shot HSE06": 0.645}], "agreement": {"margin": 0.03, "all methods": {"on_each_member's_sign": {"agree": 3, "disagree": 0}, "on_each_pair's_order": {"agree": 0, "disagree": 2, "too_close_to_tell": 1}}, "r²SCAN against r²SCAN+rVV10": {"on_each_member's_sign": {"agree": 3, "disagree": 0}, "on_each_pair's_order": {"agree": 2, "disagree": 1}, "mean_difference": -0.00767, "mean_absolute_difference_as_percent_of_the_mean_size": 14.8, "mean_absolute_difference_in_changes_between_members_as_percent_of_their_mean_size": 129.1}, "PBEsol against r²SCAN+rVV10": {"on_each_member's_sign": {"agree": 3, "disagree": 0}, "on_each_pair's_order": {"agree": 2, "disagree": 0, "too_close_to_tell": 1}, "mean_difference": 0.0323, "mean_absolute_difference_as_percent_of_the_mean_size": 6.3, "mean_absolute_difference_in_changes_between_members_as_percent_of_their_mean_size": 42.6}, "LDA against r²SCAN+rVV10": {"on_each_member's_sign": {"agree": 3, "disagree": 0}, "on_each_pair's_order": {"agree": 1, "disagree": 1, "too_close_to_tell": 1}, "mean_difference": 0.208, "mean_absolute_difference_as_percent_of_the_mean_size": 40.7, "mean_absolute_difference_in_changes_between_members_as_percent_of_their_mean_size": 255.3}, "one-shot HSE06 against r²SCAN+rVV10": {"on_each_member's_sign": {"agree": 3, "disagree": 0}, "on_each_pair's_order": {"agree": 2, "disagree": 1}, "mean_difference": 0.101, "mean_absolute_difference_as_percent_of_the_mean_size": 28.6, "mean_absolute_difference_in_changes_between_members_as_percent_of_their_mean_size": 192.9}}}, {"quantity": "the change in the top's vacuum level over the bottom's, with the dopants in the top layer, in eV", "methods_and_checks": ["Single points, in VASP unless another code is named, on r²SCAN+rVV10 structures that the learned potential PET-MAD searched, at 0 K with static nuclei. One-shot HSE06 is HSE06's energy and levels on r²SCAN+rVV10's orbitals, without self-consistency. Each member is in the lowest form that was found to keep its phase and its dopants' depth, and their sites in those needn't be alike. It hasn't been checked against measurements. A search with twice the effort, from another seed, found a lower form, by over 0.05 eV a cell, in 3 of 35 of the dopants' depths that keep their phase. The largest gain was 1.05 eV a cell, or 70% of their mean solution energy. A doped film often has several nearly tied forms, and which is lowest can change the vacuum's step by 1 eV, or as much as its whole size."], "members": [{"member": "HfO2", "note": "Its record lists doubts.", "r²SCAN+rVV10": 0.62, "r²SCAN": 0.62, "PBEsol": 0.56, "LDA": 0.56}, {"member": "ZrO2", "r²SCAN+rVV10": 0.44, "r²SCAN": 0.44, "PBEsol": 0.4, "LDA": 0.4}, {"member": "Hf0.5Zr0.5O2", "r²SCAN+rVV10": 0.32, "r²SCAN": 0.33, "PBEsol": 0.29, "LDA": 0.28}], "agreement": {"margin": 0.05, "all methods": {"on_each_member's_sign": {"agree": 3, "disagree": 0}, "on_each_pair's_order": {"agree": 3, "disagree": 0}}, "r²SCAN against r²SCAN+rVV10": {"on_each_member's_sign": {"agree": 3, "disagree": 0}, "on_each_pair's_order": {"agree": 3, "disagree": 0}, "mean_difference": 0.00333, "mean_absolute_difference_as_percent_of_the_mean_size": 0.7, "mean_absolute_difference_in_changes_between_members_as_percent_of_their_mean_size": 3.3}, "PBEsol against r²SCAN+rVV10": {"on_each_member's_sign": {"agree": 3, "disagree": 0}, "on_each_pair's_order": {"agree": 3, "disagree": 0}, "mean_difference": -0.0433, "mean_absolute_difference_as_percent_of_the_mean_size": 9.4, "mean_absolute_difference_in_changes_between_members_as_percent_of_their_mean_size": 10.0}, "LDA against r²SCAN+rVV10": {"on_each_member's_sign": {"agree": 3, "disagree": 0}, "on_each_pair's_order": {"agree": 3, "disagree": 0}, "mean_difference": -0.0467, "mean_absolute_difference_as_percent_of_the_mean_size": 10.1, "mean_absolute_difference_in_changes_between_members_as_percent_of_their_mean_size": 6.7}}}]}